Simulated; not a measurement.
{"formula": "Au3SbS3", "space_group": "R3c", "property": "point defect", "of": {"defect": "Cl on S's site"}, "method": {"name": "r²SCAN supercell at one k-point, searched from several starting structures in PBEsol, corrected for its size, and set against HSE06's band edges", "program": "VASP 6.6.1, with our DFT code for the band edges and the permittivity, and pydefect 0.10.1 for the correction"}, "notes": ["Charges from +3 to −1 were calculated, in a supercell of 56 atoms whose images lie 11.0 Å apart. There, at one mean-value k-point, away from Γ, VASP relaxed 16 defect structures with PBEsol, and then, with r²SCAN, the best at each charge that the defect held. A relaxation stops, often at its first step in the second functional, once it is predicted to gain under 4 meV more in the first or 8 meV in the second, and that gain is counted. One that runs out of steps may have up to 50 meV left. The size correction (after Kumagai and Oba) uses a static permittivity of 11.7 to 12.6 by axis.", "Cl₂ is taken as no richer than at 1000 K and 1 bar, and all else is at 0 K.", "Only the nearest neighbours are listed, so longer bonds may be left out.", "The remaining notes are on the crystal's structure and ground state.", "The gap in r²SCAN is typically 20 to 30% too narrow, by our tests."], "caution": "Some of these results are doubtful; see the notes after them.", "values": {"host_band_gap_eV": 2.01, "stable_charges": [1, 0, -1], "transition_levels": [{"charges": "+1/0", "above_valence_band_eV": 1.26, "below_conduction_band_eV": 0.75}, {"charges": "0/-1", "above_valence_band_eV": 1.72, "below_conduction_band_eV": 0.29}], "formation_energy_with_fermi_level_at_valence_band_top_eV": {"+1": 0.34, "0": 1.6, "-1": 3.32}, "formation_energy_with_fermi_level_in_mid_gap_eV": 1.35, "growth_for_these_energies": {"favours_the_defect": "most", "chemical_potentials_from_elements_at_0_K_eV": {"Cl": -1.37, "S": -0.34}, "in_equilibrium_with": ["elemental Au", "solid Au₂S from the Materials Project", "solid Sb₂S₃ from the Materials Project", "solid Sb₄S₅Cl₂ from the Materials Project"]}, "unpaired_electrons": {"+1": 0, "0": 1, "-1": 0}, "capture_of_a_carrier": {"charge_before": 0, "captures": "hole", "zero_phonon_line_eV": 1.26, "relaxation_energy_eV": 0.16, "mean_phonon_energy_meV": 20, "huang_rhys_factor": null, "classical_barrier_to_nonradiative_capture_eV": 1.88, "emission_peak_if_radiative_eV": 1.1, "emission_width_at_300_K_eV": 0.22}}, "structure": {"cell": {"a": 10.952, "c": 9.267}, "sites": [["Au", "18b", 0.0628, 0.281, 0], ["Sb", "6a", 0, 0, 0.3147], ["S", "18b", 0.2102, 0.4445, 0.831]], "relaxed_in": "r²SCAN", "starting_structure": "a guess, made by putting other elements into another crystal's structure, and relaxing or resizing it with learned potentials"}, "ground_state": {"method": "r²SCAN", "program": "our DFT code", "energy_above_hull_meV_per_atom": 3, "magnetic_order": "none"}, "notes_on_the_results": {"notes": ["Aligned by the mean electrostatic potential, HSE06's valence-band top lies 0.34 eV below r²SCAN's, and its conduction-band bottom 0.13 eV above r²SCAN's, whose gap is 1.54 eV with the supercell's settings. These values leave out spin–orbit coupling, which narrows the ground state's gap by 0.09 eV. Unless it is said below, a deep level stays put while those edges move, so its depth changes by that edge's shift.", "At a charge of +1, it has 2 Au at 2.38 Å, where S had 2 Au at 2.32 Å and 1 Sb at 2.53 Å (of which 1 Sb is now 3.14 Å away), and lies 0.3 Å off the site. At a charge of 0, with one unpaired electron and 60% of the atoms' spin on one Sb and one Au, it has 2 Au at 2.36 Å, where S had 2 Au at 2.32 Å and 1 Sb at 2.53 Å (of which 1 Sb is now 3.27 Å away), and lies 0.4 Å off the site. At a charge of −1, it has 2 Au at 2.35 Å, where S had 2 Au at 2.32 Å and 1 Sb at 2.53 Å (of which 1 Sb is now 3.27 Å away), and lies 0.5 Å off the site.", "These energies put the crystal 3 meV per atom above its competing phases of other formulas, which is within the functional's error, so it is taken as level with them, which narrows the chemical potentials' range or fixes them.", "At a charge of 0 the defect can capture a hole from the valence-band top, which frees 1.26 eV. The atoms then move, by 6.0 amu^½ Å in mass-weighted distance, and give 0.16 eV to phonons, so the emission peaks at 1.10 eV. Of that relaxation, 0.04 eV is the correction for the cell's size, mostly for the ions' polarisation beyond it. The motion and its forces are only those within the cell. By the forces that set off that motion, the phonons' mean energy is 20 meV, and so the Huang–Rhys factor is 8.1. That makes the band 0.13 eV wide at half its height in the cold, and 0.22 eV at 300 K. The two states' parabolas cross 1.9 eV up, which is the classical barrier to capture without light. Any error in HSE06's gap passes into these energies. Stiff modes rule the phonons' mean energy, and far softer ones the atoms' motion, so that Huang–Rhys factor can't be trusted. In our tests in GaN, this method's emission peaks were 0.15 to 0.9 eV too low.", "The remaining notes are on the crystal's structure and ground state.", "Learned potentials relaxed some other structures of this formula and put them higher, and DFT didn't calculate them, so one may still be lower."], "on_the_method": {"known_error": "Twenty donors' levels were 0.15 eV from measured ones on average, but the seven deeper than 0.1 eV were 0.4 off and the worst 1.4; formation energies were 0.5 eV off for Schottky and Frenkel pairs, nearly all in halides, and a like calculation of neutral oxygen vacancies was 0.8 eV off."}}, "run_times": {"this_property": ["Our DFT code, r²SCAN single point (14 atoms, 54 k-points): 14 s on 4 vCPUs (Intel Xeon).", "Our DFT code, HSE06 single point with band energies (14 atoms, 54 k-points, bands at 4 k-points): 2.9 min on 16 vCPUs (Intel Xeon).", "Our DFT code, r²SCAN single point with band energies (14 atoms, 4×4×4 k-mesh, bands at 4 k-points): 12 s on 4 vCPUs (Intel Xeon).", "Our DFT code, r²SCAN DFPT Γ-point phonons, permittivity and Born charges with their ground state (14 atoms, 54 k-points, further k-points of its own for the field's response): 61 s on 16 vCPUs (AMD EPYC).", "pydefect, finite-size charge corrections, 18 runs: 2 to 3 s each on 4 vCPUs (AMD EPYC), summing to 49 s.", "Its runs, timed or not, include those on the perfect crystal, and any on an element, but not those behind its hull of competing phases."]}}